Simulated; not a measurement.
{"formula": "Sr3PdBi2", "space_group": "Pnma", "property": "relaxed structure and formation energy", "method": {"name": "r²SCAN+rVV10", "program": "dft"}, "notes": ["A learned potential took the relaxation's first steps, and DFT finished it. No distortion of lower symmetry was looked for, except any that an order of spins or orbitals brings, so the crystal may be unstable against one.", "The values with spin–orbit coupling rest on a further run, with no atom moved. All the others leave it out. In our tests on four compounds of Pb, formation energies lay 0.12 eV per atom below measured enthalpies on average without the coupling, and 0.03 below with it.", "The hull is built from a list of measured and predicted phases of these elements, in the same method. Most of those were relaxed by a learned potential and then loosely by DFT, which in a few left the potential's cell as it was.", "In our tests the cohesive energies of 22 transition metals missed by 0.4 eV per atom on average, and a compound carries its elements' errors in proportion.", "Without spin–orbit coupling, which lowers free atoms of Tl, Pb, Bi and Po, the cohesive energy is too high.", "A label such as Sr1 counts that element's sites, in the structure's order.", "The formation energy is relative to fcc Sr (ferromagnetic in r²SCAN+rVV10, unlike the real metal; the moments lower that metal by about 8 meV per Sr atom), fcc Pd (ferromagnetic in r²SCAN+rVV10, unlike the real metal; the moments lower that metal by about 10 meV per Pd atom) and rhombohedral Bi.", "Our list of phases has no other structure of this formula, so none was compared.", "Its band edges weren't searched for again with spin–orbit coupling, so its gap with that may be too wide. Its two gaps alone don't show whether spin–orbit coupling has inverted the bands.", "Without spin–orbit coupling, the gap in r²SCAN+rVV10 of a compound of Pb, Bi or Po can be far wider than the real one, as it is in PbTe and Bi₂Te₃."], "caution": "Some of these results are doubtful; see the notes after them.", "structure": {"cell": {"a": 13.068, "b": 4.806, "c": 12.607}, "sites": [["Sr", "4c", 0.0531, 0.25, 0.1246], ["Sr", "4c", 0.2289, 0.25, 0.8002], ["Sr", "4c", 0.3837, 0.25, 0.05], ["Pd", "4c", 0.1239, 0.25, 0.3671], ["Bi", "4c", 0.3038, 0.25, 0.4969], ["Bi", "4c", 0.4894, 0.25, 0.8076]], "relaxed_in": "r²SCAN+rVV10", "before_relaxation": {"source": "a calculated one from the Alexandria database", "space_group": "Pnma", "cell": {"a": 13.206, "b": 4.86, "c": 12.818}, "sites": [["Sr", "4c", 0.0541, 0.25, 0.1249], ["Sr", "4c", 0.2279, 0.25, 0.8019], ["Sr", "4c", 0.3844, 0.25, 0.0497], ["Pd", "4c", 0.1242, 0.25, 0.3674], ["Bi", "4c", 0.3037, 0.25, 0.4975], ["Bi", "4c", 0.4886, 0.25, 0.8072]]}}, "values": {"formation_energy_eV_per_atom": -1.01, "energy_above_hull_meV_per_atom": 0, "cohesive_energy_eV_per_atom": 3.57, "band_gap_eV": 0.15, "gap_is_direct": true, "least_direct_gap_eV": 0.15, "density_g_per_cm3": 6.6, "volume_Å3_per_atom": 32.99, "magnetic_order": "none", "formation_energy_with_spin_orbit_eV_per_atom": -0.99, "band_gap_with_spin_orbit_eV": 0.06, "least_direct_gap_with_spin_orbit_eV": 0.06, "dimensions_of_bonding": 3, "is_polar": false, "nearest_neighbours_Å": {"Pd–Bi": 2.86, "Sr–Pd": 3.19}, "neighbours": {"Sr1": "1 Pd at 3.19 Å and 5 Bi (2 at 3.38, 2 at 3.44 and 1 at 3.60 Å)", "Sr2": "2 Pd at 3.19 Å, 5 Bi (4 at 3.40 to 3.48 and 1 at 3.95 Å) and 5 Sr (1 at 3.74, 2 at 4.23 and 2 at 4.33 Å)", "Sr3": "3 Pd (1 at 3.31 and 2 at 3.33 Å), 5 Bi (1 at 3.35, 2 at 3.43 and 2 at 3.50 Å) and 5 Sr (1 at 3.74, 2 at 4.07 and 2 at 4.23 Å)", "Pd": "3 Bi (1 at 2.86 and 2 at 2.92 Å) and 6 Sr (3 at 3.19, 1 at 3.31 and 2 at 3.33 Å)", "Bi1": "1 Pd at 2.86 Å and 8 Sr at 3.44 to 3.95 Å", "Bi2": "2 Pd at 2.92 Å (111° apart) and 7 Sr at 3.35 to 3.43 Å"}, "lowest_mixture_of_other_formulas": [{"formula": "Sr4Bi3", "space_group": "Pbam", "share_of_atoms": 0.7, "formation_energy_eV_per_atom": -1.121, "structure_is_by_analogy": true}, {"formula": "SrPd2", "space_group": "Fd-3m", "share_of_atoms": 0.2, "formation_energy_eV_per_atom": -0.652, "structure_is_from": "the Materials Project"}, {"formula": "SrPdBi", "space_group": "Pnma", "share_of_atoms": 0.1, "formation_energy_eV_per_atom": -0.833, "structure_is_by_analogy": true}], "energy_above_that_mixture_meV_per_atom": -12}, "notes_on_the_results": {"notes": ["With a gap as narrow as this crystal's, r²SCAN+rVV10 can put the wrong valley lowest, as it does in Ge.", "The Sr₄Bi₃ in the mixture lies 22 meV per atom below a measured form, which is in space group I-43d (COD 4344124).", "The relaxed crystal is itself among the listed phases, one from Alexandria.", "No moments survive from a start with parallel spins.", "The band gap is direct, at Γ. The valence bands are as high at a point near k = (0, 0, 0.22), to within 0.01 eV. Here k is in the reciprocal axes of the conventional cell."], "on_the_method": {"known_error": "On compounds with a large volume per atom in our tests, it missed measured formation enthalpies by 0.06 eV per atom and volumes by 1.7% on average. Its competing phases and elements may have used any of our builds. Put on one zero, their energies agreed within 0.13 meV per atom in nine of ten, but about one magnetic run in fifty ended in another state."}}, "run_times": {"relaxation_and_ground_state": ["The learned potential PET-MAD, first guess at the structure, which DFT may not use (24 atoms): 13 s on 4 vCPUs (AMD EPYC).", "r²SCAN+rVV10 single point, 3 runs (24 atoms): from 14 s (12 k-points, spin-polarised) to 38 s (48 k-points) on 16 vCPUs, summing to 70 s.", "r²SCAN+rVV10 single point, 2 runs (24 atoms, 20 k-points): 34 s (light settings) and 49 s on 4 vCPUs (Intel Xeon).", "r²SCAN+rVV10 relaxation (24 atoms, 48 k-points, 5 steps): 42 s on 16 vCPUs (Intel Xeon).", "r²SCAN+rVV10 single point with band energies, 3 runs (24 atoms, 32 k-points): from 14 s (bands at 4 k-points) to 26 s (bands at 66 k-points) on 16 vCPUs, summing to 60 s.", "r²SCAN+rVV10+SOC single point with band energies (24 atoms, 20 k-points, bands at 12 k-points): 48 s on 16 vCPUs (Intel Xeon).", "Together these used 65 vCPU-minutes."]}}